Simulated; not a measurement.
{"material": "amorphous Si₁₅Ge₆Se₅₄Te₂₅", "family": "infrared chalcogenide glasses", "design": {"base": "Se", "second": "Ge", "second_percent": 6, "third": "Si", "third_percent": 15, "fourth": "Te", "fourth_percent": 25}, "nominal_atomic_percent": {"Ge": 6.0, "Se": 54.0, "Si": 15.0, "Te": 25.0}, "method": "One cell of this glass, which learned potentials quenched from the melt and DFT then relaxed. One cell's values scatter about the glass's. The melts were cooled under a load, which was chosen to bring six trial glasses near their measured densities. So fast a quench leaves more disorder than a real glass has, and the composition may really crystallise or unmix. VASP then calculated the cells in r²SCAN+rVV10 at one k-point, without spin. A cell counts as relaxed if no force is over 0.15 eV/Å. A learned potential proposes how the ions follow a strain or a field, and directions in which it slides are pinned. That can leave one cell's modulus a fifth too high. The moduli are Voigt's averages, an upper bound. Neighbours are counted within 0.4 Å of the sum of their covalent radii but not across four-membered rings, and their means are over the atoms. The mean bond length averages each kind of bond's median. The formation energy is from the elements' crystals and molecules, whose runs had their own cutoff and k-meshes, with no correction. The electrons' responses are plain r²SCAN's. The spectrum is of independent electrons on a finer mesh, with the empty bands raised by HSE06's shift. Tauc's line is fitted where α is 100,000 to 400,000 per cm. The index is at 1550 nm, from that spectrum alone. The index leaves out the defects' absorption, below the Tauc gap or under 0.25 eV in r²SCAN. A nearly gapless cell's index can be a fifth from the others'.", "check_against_measurements": {"summary": "Against measurements on chalcogenide films and glasses, this method's mean error, and its root-mean-square error in a change, were: density 3% low and 4% (32 cases, and 1 with no value); Young's modulus 14% low and 20% (32 cases); index 7% high and 11% (18 cases); dielectric constant κ 4% high and 24% (8 cases, and 2 with no value); Tauc gap 22% low and 29% (27 cases). Over amorphous materials of all sorts, they were 1% high and 2% for 50 bond lengths, and 1% high and 13% for 53 coordination numbers. Between like materials the Tauc gap did no better than predicting no change. There were too few cases to judge dielectric constant κ. No formation energy or thermal conductivity was compared.", "properties": {"density": {"bar": "met", "least_change_taken_as_resolved": "10%"}, "Young's modulus": {"bar": "missed, with an error in a change of 20%, against a bar of 13% and 44% for predicting no change", "least_change_taken_as_resolved": "22%"}, "refractive index": {"bar": "missed, with an error in a change of 11%, against a bar of 3.5% and 22% for predicting no change", "least_change_taken_as_resolved": "13%"}, "mean bond length": {"bar": "missed, with an error in a change of 2.7% among films, against a bar of 2% and 22% for predicting no change", "least_change_taken_as_resolved": "4%"}, "mean coordination number": {"bar": "missed, with an error in a change of 13% (15% among films), against a bar of 10% and 69% for predicting no change", "least_change_taken_as_resolved": "17%"}}, "failed": {"Tauc gap, between like materials": "an error in a change of 29%, against a bar of 9% and 24% for predicting no change"}}, "atoms_in_the_cell": {"Ge": 6, "Se": 54, "Si": 15, "Te": 25}, "density_g_per_cm3": 4.29, "youngs_modulus_gpa": 13.55, "mean_coordination": 2.44, "mean_bond_length_angstrom": 2.427, "formation_energy_ev_per_atom": -0.183, "refractive_index": 2.748, "tauc_gap_ev": 1.194, "bulk_modulus_gpa": 11.12, "shear_modulus_gpa": 5.224, "hse06_gap_between_levels_at_gamma_ev": 0.832, "failures": ["It gave no response to a field. Its ε∞ was very uneven or far too large, as a level in the gap can make it, and is left out."], "structure_from_the_learned_potential": {"cubic_cell_side_angstrom": 14.812, "positions_angstrom": {"Ge": [[0.018, 7.345, 2.482], [10.243, 3.144, 4.413], [6.705, 0.48, 0.652], [6.899, 1.73, 4.108], [8.76, 9.347, 11.532], [13.672, 9.813, 6.639]], "Se": [[9.018, 4.356, 14.33], [12.78, 8.494, 2.012], [2.302, 2.269, 0.292], [6.215, 12.995, 0.106], [11.121, 11.554, 3.331], [5.852, 2.91, 5.878], [12.049, 1.438, 9.134], [3.251, 13.541, 1.882], [11.578, 5.404, 12.198], [10.624, 10.807, 11.352], [14.217, 9.724, 11.926], [2.06, 8.5, 2.984], [5.302, 1.209, 2.46], [0.717, 8.626, 7.524], [14.589, 1.856, 12.067], [13.764, 3.081, 6.437], [11.04, 5.509, 8.691], [7.366, 1.329, 9.053], [9.794, 2.576, 6.654], [5.116, 13.62, 11.153], [7.656, 12.069, 8.871], [4.082, 7.092, 7.475], [7.731, 14.736, 5.403], [9.319, 8.399, 2.418], [9.069, 0.096, 0.855], [13.317, 14.473, 5.856], [6.669, 10.44, 11.996], [13.464, 10.95, 13.792], [8.841, 13.529, 12.155], [9.575, 11.171, 14.802], [4.052, 7.583, 14.557], [11.789, 8.643, 5.751], [8.91, 7.862, 13.399], [8.843, 8.495, 9.288], [8.404, 3.118, 2.931], [10.975, 12.036, 7.03], [12.718, 3.168, 0.178], [7.408, 11.657, 3.063], [10.874, 1.588, 12.492], [10.84, 5.416, 4.794], [13.032, 11.51, 8.152], [2.502, 11.517, 8.18], [0.595, 0.407, 8.872], [14.412, 10.722, 4.532], [13.39, 14.364, 14.774], [0.518, 1.638, 3.285], [3.95, 2.147, 10.482], [4.609, 14.595, 7.565], [0.148, 6.0, 10.367], [1.354, 13.23, 12.22], [11.797, 1.807, 3.271], [12.724, 13.477, 11.182], [7.865, 5.775, 7.211], [7.918, 5.125, 10.911]], "Si": [[14.011, 13.024, 13.003], [11.035, 3.622, 13.518], [9.928, 4.853, 6.822], [13.564, 1.618, 4.691], [13.733, 0.569, 10.406], [13.672, 1.1, 7.573], [9.311, 10.686, 2.222], [6.438, 0.982, 6.978], [9.352, 5.791, 12.565], [5.242, 0.577, 9.627], [12.902, 1.416, 13.548], [8.911, 6.216, 9.178], [12.466, 9.775, 3.868], [8.421, 13.098, 14.405], [7.109, 12.487, 11.04]], "Te": [[14.74, 6.235, 7.836], [5.167, 8.623, 9.22], [3.598, 0.588, 13.776], [2.965, 9.929, 10.196], [6.877, 8.059, 1.739], [2.56, 11.332, 13.481], [1.745, 13.385, 5.389], [7.423, 10.258, 5.2], [4.465, 10.742, 6.646], [4.011, 4.711, 8.802], [2.323, 5.163, 5.0], [12.087, 8.785, 10.734], [3.366, 6.333, 2.68], [6.012, 1.923, 13.384], [14.458, 5.614, 4.405], [5.677, 8.241, 4.259], [1.516, 11.876, 1.145], [9.693, 13.621, 8.491], [1.623, 7.905, 13.797], [2.726, 6.103, 10.808], [2.487, 4.032, 13.119], [4.863, 5.071, 13.894], [4.093, 12.497, 4.266], [0.267, 5.93, 0.312], [2.268, 1.264, 5.13]]}}, "structure_relaxed_by_dft": {"cubic_cell_side_angstrom": 14.763, "positions_angstrom": {"Ge": [[14.738, 7.412, 2.473], [10.095, 3.135, 4.39], [6.667, 0.478, 0.62], [6.799, 1.694, 4.08], [8.736, 9.296, 11.543], [13.752, 9.859, 6.644]], "Se": [[9.101, 4.287, 14.354], [12.743, 8.657, 2.031], [2.333, 2.429, 0.441], [6.204, 12.913, 0.096], [10.89, 11.55, 3.498], [5.749, 2.88, 5.845], [12.034, 1.461, 9.157], [3.286, 13.226, 1.917], [11.625, 5.322, 12.18], [10.613, 10.744, 11.246], [14.161, 9.506, 11.829], [2.095, 8.421, 2.975], [5.222, 1.114, 2.448], [0.877, 8.564, 7.259], [14.668, 1.838, 12.024], [13.613, 3.125, 6.355], [10.972, 5.474, 8.679], [7.38, 1.341, 9.032], [9.689, 2.554, 6.64], [5.132, 13.552, 11.167], [7.632, 12.031, 8.876], [4.017, 7.106, 7.393], [7.676, 14.672, 5.388], [9.294, 8.323, 2.46], [9.035, 0.064, 0.909], [13.259, 14.456, 5.829], [6.648, 10.38, 12.046], [13.473, 10.802, 13.684], [8.877, 13.441, 12.14], [9.558, 11.095, 0.043], [4.03, 7.656, 14.565], [11.872, 8.641, 5.807], [9.002, 7.819, 13.402], [8.726, 8.45, 9.29], [8.266, 3.116, 2.894], [11.094, 12.009, 7.122], [12.849, 3.098, 0.197], [7.209, 11.488, 3.06], [10.946, 1.488, 12.541], [10.68, 5.41, 4.784], [13.179, 11.497, 8.257], [2.358, 11.68, 8.041], [0.66, 0.562, 8.77], [14.314, 10.903, 4.537], [13.588, 14.202, 14.679], [0.398, 1.659, 3.169], [4.018, 2.18, 10.536], [4.569, 14.586, 7.615], [0.054, 6.117, 10.266], [1.444, 12.937, 11.961], [11.62, 1.783, 3.239], [12.79, 13.439, 11.101], [7.751, 5.722, 7.269], [7.93, 5.072, 10.971]], "Si": [[14.105, 12.848, 12.873], [11.114, 3.543, 13.528], [9.818, 4.834, 6.831], [13.423, 1.644, 4.626], [13.782, 0.601, 10.355], [13.604, 1.171, 7.53], [9.187, 10.612, 2.267], [6.404, 0.988, 6.983], [9.412, 5.734, 12.591], [5.265, 0.589, 9.674], [13.01, 1.332, 13.525], [8.845, 6.181, 9.208], [12.387, 9.863, 3.93], [8.419, 13.022, 14.396], [7.114, 12.413, 11.066]], "Te": [[14.658, 6.29, 7.722], [5.058, 8.791, 9.042], [3.535, 0.62, 13.907], [2.843, 10.077, 10.065], [6.946, 7.836, 1.633], [2.775, 11.2, 13.332], [1.686, 13.52, 5.446], [7.303, 9.991, 5.162], [4.393, 10.746, 6.579], [3.988, 4.819, 8.788], [2.263, 5.037, 4.869], [12.003, 8.683, 10.622], [3.26, 6.191, 2.51], [5.916, 1.877, 13.282], [14.346, 5.599, 4.319], [5.646, 7.967, 4.129], [1.544, 11.662, 1.018], [9.666, 13.561, 8.447], [1.589, 7.963, 13.735], [2.631, 6.127, 10.791], [2.434, 4.079, 13.15], [4.829, 5.206, 13.763], [4.107, 12.69, 4.434], [0.148, 6.032, 0.281], [2.187, 1.466, 4.98]]}}, "run_times": ["melt and quench on a learned NEP in LAMMPS, and an anneal on PET-MAD-S 1.6, 6 runs (100 atoms): 1,095 to 1,181 s each on 4 vCPUs (AMD EPYC).", "r²SCAN+rVV10 relaxation in VASP, 6 runs (100 atoms): 438 to 1,937 s each on 16 vCPUs (AMD EPYC, Intel Xeon).", "r²SCAN response to a field in VASP, 3 runs (100 atoms): 1,223 to 3,014 s each on 16 vCPUs (AMD EPYC, Intel Xeon).", "r²SCAN+rVV10 force constants in VASP, 3 runs (100 atoms): 617 to 791 s each on 16 vCPUs (AMD EPYC, Intel Xeon).", "r²SCAN+rVV10 elastic constants in VASP, 6 runs (100 atoms): 913 to 1,259 s each on 16 vCPUs (AMD EPYC, Intel Xeon).", "HSE06 levels in VASP, 4 runs (100 atoms): 182 to 237 s each on 16 vCPUs (AMD EPYC, Intel Xeon).", "r²SCAN optical spectrum in VASP, 4 runs (100 atoms): 420 to 2,077 s each on 16 vCPUs (AMD EPYC, Intel Xeon).", "r²SCAN response to a field in VASP, with no result: 4,688 s on 16 vCPUs (AMD EPYC)."]}